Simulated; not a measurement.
{"film": "amorphous In–Ga–Mg oxide (In:Ga:Mg = 1:1:1)", "defect": "one H in an oxygen vacancy", "series": "Single H atoms in oxygen vacancies in amorphous In–Ga–Mg oxide (In:Ga:Mg = 1:1:1), from site to site", "method": "Plane-wave PAW DFT in our DFT code, at the one k-point (¼, ¼, ¼) and at the film's own fixed lattice. r²SCAN found the structures, with the middle of a smooth cutoff at 330 eV in the searches and then at 540 eV. HSE06, DD-PBE0 and HISS are single points at those structures, at 510 eV. DD-PBE0 has 1/ε∞ = 0.3 of exact exchange, by the film's calculated ε∞, and HISS is a double range-separated hybrid. An even number of electrons was relaxed without spin, and then tested for a lower magnetic state in r²SCAN, but in the hybrids only at saddles with a narrow gap. \"HSE06, relaxed\" is no single point, but has each structure converged again in HSE06. At each charge DFT relaxed starting structures about the site, and for a full shell that stayed there a learned potential proposed more. The lowest form at the site was taken, which needn't be the lowest in the cell. Where hops were searched, it then settled, step by step, into any lower minimum that it reaches with its electrons kept, either over less than 0.2 eV or, if that minimum is no hop away, by a way no higher than its lowest hop. Values are for the settled form unless they say otherwise. Only forms with the H on metal were searched, and a hydroxyl beside trapped electrons may lie lower, as one did by 1.1 eV in r²SCAN in a cell of amorphous SnO₂. Further electrons count as the defect's if a metal within 4.2 Å of the H has a good share of them, so their trap may be a new bond beside it. Some starts at −1 moved metals, an O or the H by 1 to 3 Å to make room for one, and how fast such a form arises is unknown. The learned potential followed up only the first round of those starts, and only where that gave a new or lower form. A formation energy has the Fermi level at the conduction edge, counts O from ½O₂ and H from ½H₂ at rest, and has Kumagai and Oba's correction for a charge's images. A level (q/q′) is the Fermi level at which those charges tie. Levels are counted from the same method's conduction edge in the perfect cell, with its atoms at rest, so a negative one is in the gap and a positive one in the band. That edge is at Γ, from a 2×2×2 mesh. Electrons that spread over more than a quarter of the atoms are the band's, and give no value. Atoms' shares and charges, lengths and harmonic wavenumbers are r²SCAN's. A free energy adds the ideal gas and three modes for each atom that comes or goes, and no other change in the film's vibrations or edges. To see whether the glass itself had relaxed, each full shell's form was undone, with any missing O put back in the best of up to 25 holes. A form one hop away wasn't, and may include such a gain. It's the end of one of the lowest few hops, and others may end lower. A metal counts as bonded to O and to H within 2.65 and 2.45 Å for In, 2.35 and 2.2 Å for Ga and 2.65 and 2.45 Å for Mg. A bond to O is broken or made if it passes that by 0.15 Å on both sides. Coordinates are in Å from the O, the vacant site, the H or the middle of two H.", "film's_making": "The film is modelled by 6 cubic and periodic cells of 154 atoms, with no surface and no hydrogen of their own. They're fully oxidised (In at +3, Ga at +3, Mg at +2), so no cation dopes them, and they have no carriers. A learned potential cooled each from a melt, at 30 K/ps from 1,900 to 700 K, at no pressure. Its cations began mixed at random, and cells so small can't show whether they would separate. r²SCAN relaxed the cells to zero pressure, though a cube keeps a shear stress, mostly of 1 to 2 GPa, and aged them: it put a vacancy (neutral, and +2) or a proton at each O, or a hydride beside each metal atom, relaxed, undid that and relaxed again, and kept forms that were over 0.04 eV lower with no O–O or metal–metal bond. A wider search can still find lower ones. A sputtered or ALD film isn't made so, and its structure may differ.", "known_errors": "A random sample of defects was repeated, across some tens of amorphous oxides of In or Sn with various other cations. At the same structures, 34 r²SCAN levels differed in VASP by 0.03 eV, and 70 formation energies by 0.05 (root mean squares; 2 and 4% of the gap). From each method's conduction edge, 136 levels lay on average 0.53 eV higher in r²SCAN than in the RPA with G₀W₀'s edge, and 0.38 higher in HSE06 (20 and 14% of G₀W₀'s gap). DD-PBE0's and HISS's differed from the RPA's by 2 and 4% of it (root mean squares), though their gaps are 19 and 23% wider. None of those was a one-electron level, or that of a hydroxyl's own search. The following tests are of the same methods in amorphous In–Ga–Zn oxides, and not in this film. At 34 sites r²SCAN's search was repeated with twice the effort and another seed. Of their 60 forms, 49 kept their energy within 0.05 eV. Seven came out lower, by up to 0.4 eV (about 30% of r²SCAN's gap), and four higher, by up to 0.75. Forms in five compositions were relaxed again in cells eight times as large, in r²SCAN at the lower cutoff and with no new search. Some bare vacancies then gave their electrons to the band, and fell by 0.4 to 1.5 eV (30% of r²SCAN's gap or more), so the small cell can hold forms that a film wouldn't. They were all three neutral ones whose filled level lay within 0.3 eV of the conduction edge, three of 13 from there to 0.7, and seven of nine at +1 within 0.6, but none of 13 deeper forms. With electrons kept at the defect, 39 levels moved by 0.05 eV (root mean square; 4% of that gap), and 81 formation energies by 0.06, but 20 others, in which more than five atoms move over 0.5 Å, by 0.18 (15%). Those tests were made before starts that rearrange the film were added at −1. With about twice the starts, that form's energy then stayed within 0.05 eV at 11 of 16 sites, fell at two, by up to 0.7 eV (about half of r²SCAN's gap), and rose at three, by up to 0.5. In cells eight times as large, 20 forms with two electrons trapped beside one H were relaxed again too. Five of the nine whose filled level lay over r²SCAN's conduction edge or within 0.3 eV of it gave them to the band, but none of 11 deeper ones. With their electrons kept, their levels moved by 0.05 eV (root mean square; 3% of r²SCAN's gap).", "lab_check": "Nothing that this method gives for defects in this film has been checked against measurements. Against six measured amorphous oxides with Sn or Mg, HSE06's gaps were on average 31% too narrow, and HISS's and DD-PBE0's 12 and 15% off (root mean squares). What follows is of the same method in oxides of In, Ga and Zn alone. We found no measured thermodynamic level or formation energy of this defect in an amorphous film, so those and their trends with composition are unchecked. In crystalline ZnO, r²SCAN makes H on an O site a shallow donor, as is observed. Five of hydrogen's harmonic wavenumbers in crystalline ZnO and In₂O₃ were 5.3% from measured ones in r²SCAN (root mean square, with the stretches' anharmonicity taken out), which just misses our bar of 5%. This defect's two were 8% low and 5% high. HSE06's gap of amorphous InGaZnO₄ is 21% under measured ones, and DD-PBE0's and HISS's are 8 to 9% over.", "cell": {"atoms": "In22 Ga22 Mg22 O88", "side_Å": 12.33, "film's_density_g/cm³": 5.2}, "site": "cell 2, site 125 (In3), an O that was chosen at random, apart from its cell's others", "that_O_in_the_perfect_film": {"its_metals_(and_how_many_O_each_has)": "In at 2.04 Å (5 O), In at 2.08 Å (5 O), In at 2.13 Å (6 O)", "Bader_charge_e": -1.28, "electron's_potential_energy_over_the_mean_at_O_eV": 0.02, "atoms_within_3.5_Å_xyz": "O 0.00 0.00 0.00; In 0.95 -0.02 -1.80; In 1.26 0.26 1.64; In -2.06 0.46 0.25; O 1.14 -2.31 -1.39; O -2.33 -1.62 0.90; O -1.57 2.57 0.12; O 1.63 -1.80 1.93; O 1.55 2.30 1.46; Ga 1.72 -2.75 0.33; O -0.17 0.24 3.26; O 0.65 2.30 -2.24; O -2.86 0.35 -1.77; O -0.29 -0.06 -3.47"}, "cell's_gap_eV": {"r²SCAN": 2.02, "HSE06": 3.05, "DD-PBE0": 4.24, "HISS": 4.02, "HSE06, relaxed": 3.1}, "calculated_static_permittivity_in_the_correction": 12.0, "charges": [{"charge": "+1", "starting_structures": "28", "hydrogen_is": "H on metal", "hydrogen": [{"nearest_O_Å": 2.817, "its_metals": "In at 1.85 Å (4 O), In at 2.01 Å (4 O)", "Bader_charge_e": -0.45}], "from_the_chosen_site_Å": 0.34, "film's_change": {"furthest_move": "O by 0.22 Å"}, "atoms_within_3.5_Å_xyz": "H 0.00 0.00 0.00; In 0.66 -0.11 -1.72; In 0.99 0.18 1.74; In -2.55 0.42 0.36; O 0.79 -2.37 -1.30; O -1.75 2.35 0.18; O 1.22 2.20 1.52; O 1.24 -1.89 1.95; O 0.34 2.15 -2.17; O -2.46 -1.61 0.97; Ga 1.42 -2.88 0.39; O -0.50 0.14 3.28; O -0.59 -0.17 -3.36; O 3.15 0.25 1.34", "H's_wavenumbers_cm⁻¹": [1409, 742, 676], "formation_energy_eV": {"r²SCAN": 3.7, "HSE06": 3.68, "DD-PBE0": 4.21, "HISS": 4.29, "HSE06, relaxed": 3.71}, "of_which_the_images'_correction_in_r²SCAN_eV": 0.14, "a_lower_form_one_hop_away": {"hop": "from H on metal to a hydroxyl", "barrier_in_r²SCAN_eV": 0.98, "formation_energy_eV": {"r²SCAN": 3.18, "HSE06": 3.1, "DD-PBE0": 3.66, "HISS": 3.85, "HSE06, relaxed": 3.13}}, "to_add_for_a_free_energy_eV": {"for its O, against 0.2 bar of O₂": {"100 °C": -0.39}, "for its H, against 0.05 bar of H₂": {"100 °C": 0.29}, "note": "Those two gases can't be in equilibrium together. In H₂, water sets a far lower potential for O, which wasn't calculated."}}, {"charge": "0", "starting_structures": "9, of which 5 gave electrons to the conduction band", "hydrogen_is": "H on metal", "hydrogen": [{"nearest_O_Å": 2.761, "its_metals": "In at 1.88 Å (5 O), In at 2.14 Å (4 O), In at 2.24 Å (4 O)", "Bader_charge_e": -0.44}], "trapped_electrons": {"of_the_highest_filled_level": "In with 4 O has 23% (and gains 0.46 e), In with 4 O has 9% (and gains 0.20 e), In with 5 O has 6% (and gains 0.18 e)", "closest_of_those_metals": "In–In at 3.12 Å, against 3.47 in the perfect film"}, "from_the_chosen_site_Å": 0.37, "film's_change": {"furthest_move": "In by 0.23 Å"}, "trapped_electrons'_Kohn–Sham_level_eV": {"r²SCAN": -0.19, "HSE06": -0.71, "DD-PBE0": -1.74, "HISS": -1.26, "HSE06, relaxed": -0.74}, "formation_energy_eV": {"r²SCAN": 4.3, "HSE06": 4.16, "DD-PBE0": 4.24, "HISS": 4.53, "HSE06, relaxed": 4.16}}, {"charge": "−1", "starting_structures": "66, of which 14 gave electrons to the conduction band, 1 trapped their charge elsewhere in the film and 3 went to another place or bonding", "hydrogen_is": "H on metal", "hydrogen": [{"nearest_O_Å": 2.529, "its_metals": "In at 1.72 Å (4 O), In at 2.25 Å (4 O)", "Bader_charge_e": -0.41}], "trapped_electrons": {"of_the_highest_filled_level": "In with 4 O has 24% (and gains 0.74 e), In with 4 O has 13% (and gains 0.41 e)", "closest_of_those_metals": "In–In at 2.82 Å, against 3.47 in the perfect film"}, "from_the_chosen_site_Å": 1.01, "film's_change": {"furthest_move": "O by 0.53 Å", "move_over_0.5_Å": "1 O", "bonds_made": "1 Ga–O"}, "atoms_within_3.5_Å_xyz": "H 0.00 0.00 0.00; In -1.43 0.93 -0.19; In 2.02 0.59 0.80; O -1.87 -1.61 0.54; O 0.67 0.61 2.65; In 1.97 0.53 -2.02; Ga -0.49 -2.57 1.34; O -0.69 2.95 -0.40; O -2.12 1.11 1.96; O 2.44 -1.44 1.41; Mg -1.20 -0.35 2.92; O -2.16 0.71 -2.22; O -1.06 -1.91 -2.35; O 0.71 -3.23 0.14; O 1.96 -2.07 -1.88; Ga 0.27 -3.00 -1.70", "H's_wavenumbers_cm⁻¹": [1764, 693, 472], "trapped_electrons'_Kohn–Sham_level_eV": {"r²SCAN": -0.55, "HSE06": -1.16, "DD-PBE0": -2.19, "HISS": -1.71, "HSE06, relaxed": -1.25}, "formation_energy_eV": {"r²SCAN": 4.37, "HSE06": 3.88, "DD-PBE0": 3.44, "HISS": 3.84, "HSE06, relaxed": 3.84}, "of_which_the_images'_correction_in_r²SCAN_eV": 0.11, "to_add_for_a_free_energy_eV": {"for its O, against 0.2 bar of O₂": {"100 °C": -0.39}, "for its H, against 0.05 bar of H₂": {"100 °C": 0.29}, "note": "Those two gases can't be in equilibrium together. In H₂, water sets a far lower potential for O, which wasn't calculated."}}], "level_(+1/−1)_from_the_conduction_edge_eV": {"r²SCAN": 0.33, "HSE06": 0.1, "DD-PBE0": -0.39, "HISS": -0.22, "HSE06, relaxed": 0.06}, "that_level_with_the_lower_forms_one_hop_away_eV": {"r²SCAN": 0.59, "HSE06": 0.39, "DD-PBE0": -0.11, "HISS": 0.0, "HSE06, relaxed": 0.35}, "stable_charge_at_the_conduction_edge,_before_any_hop": {"r²SCAN": "+1", "HSE06": "+1", "DD-PBE0": "−1", "HISS": "−1", "HSE06, relaxed": "+1"}, "those_methods_agree_on_it": false, "formation_energy_of_this_site's_vacancy_with_no_H,_before_any_settling_elsewhere,_by_charge_eV": {"+2": {"r²SCAN": 4.81, "HSE06": 4.86, "DD-PBE0": 5.85, "HISS": 5.8, "HSE06, relaxed": 4.93}, "0": {"r²SCAN": 3.24, "HSE06": 2.99, "DD-PBE0": 3.07, "HISS": 3.37, "HSE06, relaxed": 2.99}}, "energy_of_filling_it_from_H₂,_for_each_H,_with_electrons_at_the_conduction_edge_eV": {"from charge 0 to +1": {"r²SCAN": 0.46, "HSE06": 0.69, "DD-PBE0": 1.13, "HISS": 0.91, "HSE06, relaxed": 0.73}, "from charge +2 to +1": {"r²SCAN": -1.11, "HSE06": -1.18, "DD-PBE0": -1.65, "HISS": -1.51, "HSE06, relaxed": -1.21}}, "notes": ["At charge 0, in r²SCAN, the highest filled level lies over the conduction edge or within 0.6 eV of it, so in a larger cell the band may take its electrons.", "At charge −1, a start in which the vacancy or its H went to another place or bonding lay 0.1 eV lower in the search."], "note_on_the_runs": "A run of rough relaxations has up to four, with the time of all and the steps of the longest.", "run_times": ["rough r²SCAN relaxations of a search, in our DFT code, 38 runs (154 atoms): 49 to 1,552 s each on 4 vCPUs (AMD EPYC, Intel Xeon).", "relaxations with a learned potential, and not DFT, 2 runs (154 atoms): 6 to 7 s each on one shared H100.", "r²SCAN relaxation and single point, in our DFT code, 4 runs (154 atoms): 287 to 838 s each on 8 vCPUs (Intel Xeon).", "single points in HSE06, DD-PBE0, HISS, with the search for lower states, in our DFT code, 3 runs (154 atoms): 1,216 to 3,589 s each on 16 vCPUs (AMD EPYC, Intel Xeon).", "HSE06 relaxation and single point, in our DFT code, 3 runs (154 atoms): 446 to 2,121 s each on 16 vCPUs (AMD EPYC, Intel Xeon).", "r²SCAN force constants by finite differences, in our DFT code, 3 runs (154 atoms): 188 to 289 s each on 8 vCPUs (AMD EPYC, Intel Xeon).", "the molecule O₂ in each method, in our DFT code (2 atoms): 476 s on 8 vCPUs (Intel Xeon).", "the molecule H₂ in each method, in our DFT code (2 atoms): 104 s on 8 vCPUs (AMD EPYC).", "single points in HSE06, DD-PBE0, HISS, with the search for lower states, in our DFT code (154 atoms): 40 s on one H100.", "HSE06 relaxation and single point, in our DFT code (154 atoms): 25 s on one H100.", "single points in r²SCAN, HSE06, DD-PBE0, HISS, with the search for lower states, in our DFT code (154 atoms): 100 s on one H100.", "single points in HSE06, with the search for lower states, in our DFT code (154 atoms): 32 s on one H100."]}